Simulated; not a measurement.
{"formula": "Rb3CoO2", "space_group": "Pnma", "property": "orbital make-up of the electronic states", "method": {"name": "r²SCAN, with Löwdin's projections of the states", "program": "our DFT code", "known_error": "In our tests on 61 crystals, our DFT code and VASP agreed within 0.05 eV on a centre and 1 point on a share nine times in ten, but another choice of orbitals often changes a share by 10 to 60% of itself, and typically moves a centre by 0.1 eV, or by 0.3 for an early metal's d and 0.7 for a metal's p."}, "notes": ["Our DFT code projects the states on free atoms' orbitals, made orthogonal by Löwdin's method, and our own script averages over energy, so counts and shares are approximate.", "A shell's centre is the mean energy of the middle 80% of its filled states, over all its element's atoms, and its marks are the means around their 10% and 90% points. Its count includes its share of the bonds, so a formally empty shell has one too.", "What a shell has below the lowest energy that is counted, as in the 2s bands of N, O and F, is left out, so its count can be short.", "Energies are from the valence-band top, and states are counted down to −12 eV, or −17 for Rb 4p. A shell may have gaps between its marks, so its centre is a mean and needn't be a level. Weight in a distant band can pull a mark far out, and the centre too.", "The shares of the highest filled and the lowest empty state are means over any states that are degenerate with them. Those within 0.3 eV can differ, since a flatter band nearby can outweigh that state.", "These states are calculated without spin–orbit coupling, which would split Rb 4p.", "The remaining notes are on the crystal's structure and ground state.", "r²SCAN can choose the wrong magnetic order, or give one to a crystal that really has none."], "caution": "Some of these results are doubtful; see the notes after them.", "structure": {"cell": {"a": 12.318, "b": 7.671, "c": 6.193}, "sites": [["Rb", "4c", 0.1022, 0.25, 0.2227], ["Rb", "8d", 0.1367, 0.0007, 0.6848], ["Co", "4c", 0.3808, 0.25, 0.6952], ["O", "4c", 0.2851, 0.25, 0.4862], ["O", "4c", 0.4703, 0.25, 0.9139]], "relaxed_in": "r²SCAN", "starting_structure": "a measured one from the Crystallography Open Database"}, "values": {"filled_shells": {"Rb 4p": {"electrons_per_atom": 5.9, "centre_eV": -12.32, "lower_mark_eV": -13.2, "upper_mark_eV": -11.8}, "Co 3d": {"electrons_per_atom": 7.5, "centre_eV": -1.66, "lower_mark_eV": -4.7, "upper_mark_eV": 0.0}, "O 2p": {"electrons_per_atom": 5.2, "centre_eV": -3.27, "lower_mark_eV": -4.9, "upper_mark_eV": -1.8}}, "shares_within_0.3_eV_of_the_valence_band_top_percent": {"Co 3d": 92, "O 2p": 3, "the rest": 5}, "shares_within_0.3_eV_of_the_conduction_band_bottom_percent": {"O 2p": 10, "Co 3d": 9, "the rest": 82}, "shares_of_the_highest_filled_state_percent": {"Co 3d": 93, "O 2p": 3, "the rest": 3}, "shares_of_the_lowest_empty_state_percent": {"O 2p": 10, "Co 3d": 7, "the rest": 83}}, "ground_state": {"method": "r²SCAN", "program": "our DFT code", "energy_above_hull_meV_per_atom": 0, "magnetic_order": "antiferromagnetic"}, "notes_on_the_results": {"notes": ["The highest energy at which Rb 4p holds most of the states is −11.65 eV, and the next band begins 6.40 eV above that.", "The rest of the states lies in shells that aren't named, such as most elements' outer s, or in no orbital, as between the atoms. At the conduction-band bottom it is so large that the named shells are a poor description. Most metals' empty p shells aren't projected on, so their neighbours' counts and shares take in part of that weight.", "The remaining notes are on the crystal's structure and ground state.", "Without a U, the gap in r²SCAN of a compound with moments on an open d shell can be several times too narrow."]}, "run_times": {"this_property": ["Our DFT code, r²SCAN single point with density of states (24 atoms, 90 k-points, 360-point k-mesh for the density of states, spin-polarised): 12 min on 16 vCPUs (Intel Xeon)."]}}